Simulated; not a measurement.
{"material": "Im-3m Nb(110) on P4₂/mnm TaO₂(110)", "family": "joints between two conductors", "design": {"substrate": "TaO2", "film": "Nb", "fit": 1}, "method": "One abrupt interface between two stoichiometric slabs in vacuum, at 0 K, with the film strained to the substrate. Indices are on the axes of each space group's standard setting. Each crystal was relaxed beforehand in r²SCAN+rVV10 in VASP. The learned potential PET-MAD ranked its faces and endings, and with D3 chose the arrangement, and but for magnetic metals and some other magnets set the film's thinning and inner displacements and each slab's far face, which DFT holds as they are. r²SCAN+rVV10 in our DFT code (PAW, 480 eV, dipole correction) relaxed up to 6 Å on each side of the interface, and the same atoms of each slab alone, for up to three pairs of endings. The values are those of the pair with the highest work of separation less the cost of its two cuts, which is the potential's less what the bare slabs gain in DFT.", "check_against_measurements": {"summary": "The works were compared with published values for 30 pairs. The 6 pairs of solid elements, whose values rest on estimated surface energies, were 0.27 J/m² off (root mean square), but the 24 of a metal on a carbide, nitride or boride, mostly measured as liquid drops and then raised by 28% (the median by which the solid metals' calculated surface energies exceed their liquids' measured surface tensions), were 1.3 J/m² too high on average, and their differences hardly beat predicting none (1.15 against 1.26 J/m²). The work functions of 41 faces, nearly all of elements, were 0.31 eV off, and 0.11 eV too low on average. Works between other compounds, and the distance, are unchecked. About a fifth of the library was added after this comparison: most of its magnets, ordered alloys and semimetals, every crystal of over 24 atoms, and those with Pr, Nd or a noble gas.", "properties": {"work of separation": {"bar": "missed, with an error in a change of 1.18 J/m², against a bar of 0.45 and 1.44 for predicting no change", "least_change_taken_as_resolved": "1.45 J/m²"}, "contact potential": {"bar": "missed, with an error in a change of 0.41 eV, against a bar of 0.30 and 0.82 for predicting no change", "least_change_taken_as_resolved": "0.45 eV"}}}, "warnings": ["Nothing tests how far the two crystals would react in time, or whether this interface could be grown. Other faces, endings or oxygen contents can give very different values."], "caution": "Some of these results are doubtful; see the notes after them.", "substrate": {"formula": "TaO2", "space_group": "P4_2/mnm", "lattice_lengths_A": [4.948, 4.948, 2.853], "face": "(110)", "cells_in_the_ending": 1, "outer_planes_before_relaxing": "O, Ta₂O₂ at 1.5 Å", "on_the_relaxed_bare_face": "each element's outermost atom lies at a depth of 0.0 Å for O and 1.2 Å for Ta", "bare_work_function_eV": 3.59}, "film": {"formula": "Nb", "space_group": "Im-3m", "lattice_lengths_A": [3.294, 3.294, 3.294], "face": "(110)", "cells_in_the_ending": 1, "outer_planes_before_relaxing": "Nb, Nb at 2.3 Å", "note": "The lattice lengths are the unstrained crystal's, and the bare levels the strained film's.", "bare_work_function_eV": 4.72}, "fit": "8 cells of Nb(110) on 3 of TaO₂(110), with [3-31] along [1-10], in 59.9 Å² and 112 atoms; the film is strained by +1.3% and −3.7% in the plane and +2.3% along its normal", "values": {"work_of_separation_J_per_m2": 3.02, "shortest_distance_across_A": 2.1, "contact_potential_eV": 1.13}, "standard_errors": {}, "definitions": {"work_of_separation_J_per_m2": "The energy to part the interface into two relaxed slabs, with the film still strained.", "shortest_distance_across_A": "The shortest distance between an atom of the substrate and one of the film.", "contact_potential_eV": "The film's work function less the substrate's, on the bare faces that join."}, "search": ["the learned potential PET-MAD, with D3's dispersion, relaxed 32 placings, and has a work of separation of 2.88 J/m² for this one", "TaO₂ ends, before relaxing and in one cell of its face, in O, Ta₂O₂ at 1.5 Å"], "other_endings": [], "bonding": "shortest distance across 2.10 Å (Nb–O, the film's atom first); contacts within 1.17 times their covalent radii and 0.7 Å of both atoms' shortest: Nb–O 15.0 per nm² at 2.10–2.38 Å, Nb–Ta 5.0 per nm² at 2.90–3.02 Å", "structure": {"cell_A": [[0.0, 6.998, 0.0], [-8.56, 0.0, 0.0], [0.0, 0.0, 38.4]], "symbols": "O Ta Ta O O O O Ta Ta O O O O Ta Ta O O O O Ta Ta O O O O Ta Ta O O O O Ta Ta O O O O Ta Ta O O O O Ta Ta O O O O Ta Ta O O O O Ta Ta O O O O Ta Ta O O O O Ta Ta O O O Nb Nb Nb Nb Nb Nb Nb Nb Nb Nb Nb Nb Nb Nb Nb Nb Nb Nb Nb Nb Nb Nb Nb Nb Nb Nb Nb Nb Nb Nb Nb Nb Nb Nb Nb Nb Nb Nb Nb Nb", "substrate_atoms": 72, "positions_from_the_learned_potential_A": [[-5.7, 0.0, 7.23], [-5.7, 3.49, 8.8], [-4.27, 6.99, 8.49], [-4.27, 2.08, 8.36], [-4.27, 4.9, 8.35], [-5.7, 6.99, 9.97], [-5.71, 3.5, 10.65], [-5.71, 7.0, 12.11], [-4.28, 3.5, 12.19], [-4.28, 5.49, 12.06], [-4.28, 1.5, 12.05], [-5.71, 3.5, 13.64], [-5.71, 0.0, 14.14], [-5.8, 3.5, 15.67], [-4.18, 6.98, 15.64], [-4.25, 2.07, 15.65], [-4.24, 4.94, 15.51], [-5.72, 6.94, 16.89], [-5.42, 3.84, 17.6], [-5.83, 0.2, 19.16], [-4.15, 3.62, 19.18], [-4.3, 5.75, 19.3], [-4.44, 1.52, 18.6], [-5.89, 3.23, 20.14], [-2.85, 0.0, 7.23], [-2.84, 3.49, 8.8], [-1.42, 6.99, 8.49], [-1.42, 2.08, 8.36], [-1.42, 4.9, 8.35], [-2.85, 6.99, 9.97], [-2.85, 3.5, 10.65], [-2.85, 7.0, 12.11], [-1.42, 3.5, 12.19], [-1.43, 5.49, 12.06], [-1.43, 1.5, 12.05], [-2.85, 3.5, 13.64], [-2.85, 0.0, 14.14], [-2.79, 3.52, 15.69], [-1.5, 7.0, 15.66], [-1.41, 2.03, 15.63], [-1.42, 4.98, 15.51], [-2.88, 6.81, 17.16], [-2.83, 3.65, 17.68], [-2.88, 0.3, 19.19], [-1.47, 3.43, 19.28], [-1.42, 5.68, 19.28], [-1.41, 1.56, 18.48], [-2.97, 2.27, 20.27], [-8.56, 0.0, 7.23], [-8.55, 3.49, 8.8], [-7.13, 6.99, 8.49], [-7.13, 2.08, 8.36], [-7.13, 4.9, 8.35], [-8.56, 6.99, 9.97], [-0.0, 3.5, 10.65], [-0.0, 7.0, 12.11], [-7.13, 3.5, 12.19], [-7.13, 5.49, 12.06], [-7.14, 1.5, 12.05], [0.0, 3.5, 13.64], [0.0, 0.0, 14.14], [-8.49, 3.51, 15.68], [-7.21, 6.99, 15.62], [-7.12, 1.97, 15.5], [-7.11, 5.03, 15.42], [-8.55, 6.92, 17.03], [-0.28, 3.78, 17.63], [-0.03, 0.24, 19.18], [-7.12, 3.68, 18.56], [-7.1, 5.69, 18.78], [-7.16, 1.67, 18.54], [-8.28, 4.01, 20.29], [-7.43, 0.14, 31.17], [-0.47, 0.58, 28.9], [-7.43, 0.14, 26.51], [-0.46, 0.53, 24.17], [-7.38, 0.16, 21.8], [-8.5, 2.76, 31.17], [-1.54, 3.2, 28.9], [-8.5, 2.76, 26.51], [-1.54, 3.21, 24.15], [-8.49, 2.64, 21.93], [-1.01, 5.39, 31.17], [-2.61, 5.82, 28.9], [-1.01, 5.38, 26.51], [-2.63, 5.86, 24.1], [-1.04, 5.48, 21.41], [-2.08, 1.01, 31.17], [-3.68, 1.45, 28.9], [-2.08, 1.01, 26.51], [-3.7, 1.43, 24.14], [-2.08, 1.05, 21.82], [-3.15, 3.64, 31.17], [-4.75, 4.07, 28.9], [-3.15, 3.63, 26.51], [-4.78, 4.1, 24.11], [-3.05, 3.67, 21.92], [-4.22, 6.26, 31.17], [-5.82, 6.7, 28.9], [-4.22, 6.26, 26.51], [-5.82, 6.68, 24.11], [-4.26, 6.2, 21.55], [-5.29, 1.89, 31.17], [-6.89, 2.32, 28.9], [-5.29, 1.89, 26.51], [-6.87, 2.33, 24.14], [-5.32, 1.84, 21.73], [-6.36, 4.51, 31.17], [-7.96, 4.95, 28.9], [-6.36, 4.51, 26.51], [-7.99, 4.95, 24.11], [-6.46, 4.54, 21.73]], "relaxed_positions_A": [[-5.7, 0.0, 7.23], [-5.7, 3.49, 8.8], [-4.27, 6.99, 8.49], [-4.27, 2.08, 8.36], [-4.27, 4.9, 8.35], [-5.7, 6.99, 9.97], [-5.71, 3.5, 10.65], [-5.71, 7.0, 12.11], [-4.28, 3.5, 12.19], [-4.28, 5.49, 12.06], [-4.28, 1.5, 12.05], [-5.71, 3.5, 13.64], [-5.71, 0.0, 14.14], [-5.81, 3.51, 15.7], [-4.2, 7.01, 15.63], [-4.22, 2.07, 15.65], [-4.21, 4.96, 15.5], [-5.7, 6.94, 16.91], [-5.38, 3.85, 17.61], [-5.85, 0.19, 19.14], [-4.11, 3.61, 19.21], [-4.31, 5.75, 19.31], [-4.42, 1.53, 18.66], [-5.86, 3.28, 20.14], [-2.85, 0.0, 7.23], [-2.84, 3.49, 8.8], [-1.42, 6.99, 8.49], [-1.42, 2.08, 8.36], [-1.42, 4.9, 8.35], [-2.85, 6.99, 9.97], [-2.85, 3.5, 10.65], [-2.85, 7.0, 12.11], [-1.42, 3.5, 12.19], [-1.43, 5.49, 12.06], [-1.43, 1.5, 12.05], [-2.85, 3.5, 13.64], [-2.85, 0.0, 14.14], [-2.79, 3.55, 15.73], [-1.45, 7.02, 15.65], [-1.44, 2.05, 15.6], [-1.43, 4.99, 15.51], [-2.88, 6.8, 17.12], [-2.82, 3.63, 17.68], [-2.83, 0.26, 19.16], [-1.44, 3.4, 19.3], [-1.42, 5.65, 19.31], [-1.43, 1.56, 18.45], [-2.92, 2.26, 20.31], [-8.56, 0.0, 7.23], [-8.55, 3.49, 8.8], [-7.13, 6.99, 8.49], [-7.13, 2.08, 8.36], [-7.13, 4.9, 8.35], [-8.56, 6.99, 9.97], [-0.0, 3.5, 10.65], [-0.0, 7.0, 12.11], [-7.13, 3.5, 12.19], [-7.13, 5.49, 12.06], [-7.14, 1.5, 12.05], [0.0, 3.5, 13.64], [0.0, 0.0, 14.14], [-8.43, 3.51, 15.71], [-7.25, 7.0, 15.64], [-7.09, 1.93, 15.53], [-7.09, 5.06, 15.45], [-8.57, 6.91, 17.09], [-0.28, 3.77, 17.64], [-0.06, 0.25, 19.24], [-7.1, 3.68, 18.5], [-7.09, 5.67, 18.78], [-7.15, 1.68, 18.55], [-8.25, 3.99, 20.3], [-7.38, 0.11, 31.22], [-0.42, 0.55, 28.95], [-7.37, 0.11, 26.56], [-0.43, 0.51, 24.17], [-7.27, 0.13, 21.8], [-8.45, 2.74, 31.22], [-1.49, 3.17, 28.95], [-8.44, 2.73, 26.56], [-1.48, 3.16, 24.2], [-8.42, 2.58, 21.89], [-0.96, 5.36, 31.22], [-2.56, 5.8, 28.95], [-0.95, 5.36, 26.56], [-2.57, 5.82, 24.12], [-0.97, 5.4, 21.5], [-2.03, 0.99, 31.22], [-3.63, 1.42, 28.95], [-2.02, 0.98, 26.56], [-3.64, 1.41, 24.17], [-1.99, 1.03, 21.77], [-3.1, 3.61, 31.22], [-4.7, 4.05, 28.95], [-3.09, 3.61, 26.56], [-4.72, 4.08, 24.16], [-3.02, 3.66, 21.96], [-4.17, 6.24, 31.22], [-5.77, 6.67, 28.95], [-4.16, 6.23, 26.56], [-5.75, 6.64, 24.14], [-4.2, 6.14, 21.57], [-5.24, 1.86, 31.22], [-6.84, 2.3, 28.95], [-5.23, 1.86, 26.56], [-6.82, 2.27, 24.16], [-5.23, 1.84, 21.72], [-6.31, 4.49, 31.22], [-7.91, 4.92, 28.95], [-6.3, 4.48, 26.56], [-7.93, 4.93, 24.16], [-6.44, 4.49, 21.75]], "largest_force_eV_per_A": 0.065}, "notes_on_the_results": {"warnings": ["The joined cell has rearranged, moving an atom of O in TaO₂ by 1.3 Å, and another search could end elsewhere."]}, "run_times": ["structure search with the learned potential PET-MAD and D3 (112 atoms): 289 s on 16 vCPUs (AMD EPYC).", "r²SCAN+rVV10 relaxation of a slab in our DFT code, 3 runs (40 to 112 atoms): 39 to 317 s each on 16 vCPUs (Intel Xeon).", "r²SCAN+rVV10 single point of a slab in our DFT code, 3 runs (40 to 112 atoms): 36 to 301 s each on 16 vCPUs (AMD EPYC, Intel Xeon)."]}